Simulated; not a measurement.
{"formula": "CaNi2(P2O7)2", "space_group": "P1", "property": "refractive index and optical absorption", "method": {"name": "r²SCAN+U by independent particles, moved to HSE06's gap, without excitons, local fields, phonons or spin–orbit coupling", "program": "dft", "known_error": "We have no test on magnets, and in our tests on 54 other crystals with direct gaps over 1.2 eV, it missed the refractive index measured below the gap by 3% on average."}, "notes": ["HSE06 can hold up moments and open a false gap in a compound that is really a metal, as many with one d electron or a mixed valence are.", "The onsets share the error of HSE06's gap. In our tests on 44 magnetic insulators of 3d metals, HSE06 missed the measured gap, mostly an edge of absorption, by 0.7 eV on average, and was usually too wide.", "The remaining notes are on the crystal's structure and ground state.", "In our tests on oxides, the gap in r²SCAN with a U missed measured ones by 0.5 eV on average, and was about as often too wide as too narrow.", "r²SCAN+U can choose the wrong magnetic order, or give one to a crystal that really has none."], "caution": "Some of these results are doubtful; see the notes after them.", "values": {"refractive_index_at_long_wavelengths": 2.29, "electronic_permittivity": 5.25, "refractive_index_at_589_nm": 1.58, "refractive_index_at_589_nm_by_polarisation": {"at 36° from c": 1.16, "at 33° from a": 1.77, "at 42° from b": 1.97}, "birefringence_at_long_wavelengths": 1.127, "birefringence_at_589_nm": 0.811, "abbe_number": null, "onset_of_direct_absorption_at_1_per_μm_eV": 1.13, "onset_above_band_gap_eV": 0.01, "onset_of_direct_absorption_at_10_per_μm_eV": 1.15, "direct_absorption_at_589_nm_per_μm": 14, "efficiency_of_an_ideal_solar_cell_0.5_μm_thick_by_direct_absorption_percent": 32.9}, "structure": {"cell": {"a": 6.425, "b": 6.544, "c": 6.437, "alpha": 67.09, "beta": 88.53, "gamma": 84.12}, "sites": [["Ca", "1a", -0.0246, 0.0277, -0.0611], ["Ni", "1a", 0.2226, 0.1703, 0.387], ["Ni", "1a", 0.5112, 0.3751, 0.9662], ["P", "1a", 0.0057, 0.5015, 0.9343], ["P", "1a", 0.2468, 0.6386, 0.5059], ["P", "1a", 0.4892, 0.9058, 0.8459], ["P", "1a", 0.7313, 0.0556, 0.4269], ["O", "1a", 0.0703, 0.6469, 0.6802], ["O", "1a", 0.203, 0.4673, 0.4115], ["O", "1a", 0.1925, 0.3204, 0.0369], ["O", "1a", 0.2456, 0.8746, 0.3367], ["O", "1a", 0.2821, 0.0225, 0.7252], ["O", "1a", 0.4522, 0.5336, 0.6364], ["O", "1a", 0.4733, 0.6712, 1.0072], ["O", "1a", 0.5396, 0.2124, 0.3066], ["O", "1a", 0.5853, 0.0596, 0.9371], ["O", "1a", 0.6483, 0.8837, 0.6561], ["O", "1a", 0.8131, 0.922, 0.2889], ["O", "1a", 0.8247, 0.3775, 0.9159], ["O", "1a", 0.909, 0.1571, 0.4892], ["O", "1a", 0.9614, 0.6619, 0.0451]], "relaxed_in": "r²SCAN+U (U = 2.4 eV on Ni)", "starting_structure": "a calculated one from the Materials Project"}, "ground_state": {"method": "r²SCAN+U", "program": "dft", "energy_above_hull_meV_per_atom": 109, "magnetic_order": "antiferromagnetic"}, "notes_on_the_results": {"notes": ["Every transition is moved up by 0.71 eV, which makes the least direct gap 1.13 eV, as in HSE06. That is also its band gap, to within 0.02 eV.", "The transition across r²SCAN+U's least direct gap is weak: its Kane energy 2|p|²/m is 0.04 eV, as a mean over polarisations. No transition at that point up to 3.0 eV higher has a mean Kane energy of 1 eV. But absorption is strong just above that gap, so the transition across the least direct gap doesn't describe the edge.", "Some polarisation reaches 1 per μm at 1.13 eV, and at 1.26 eV all of them do, a spread of 0.14 eV. The first polarisation lies at 36° from c and the last at 46° from a, 88° apart.", "Up to 8 eV, the mean ε₂, smoothed by 0.1 eV, has peaks of 7.2 at 1.3 eV and 0.72 at 6.2 eV.", "Light of 589 nm lies above the direct gap, so the index there is the real part of a complex one, which we haven't tested and which can change fast with the wavelength. The mean index rises by 0.1816 from 656 to 486 nm, for an Abbe number of 3.2, which doesn't count, since the crystal absorbs at or near those wavelengths.", "Sunlight (AM1.5G) offers 44.0 mA/cm² above the band gap of 1.11 eV, of which a film 500 nm thick on a mirror, with no reflection at its front, absorbs 43.5. With only the radiative loss of a perfect absorber with that gap, a film's efficiency would be 32.9%. That is as uncertain as the absorption near the edge.", "The shift exceeds the gap that it corrects, so the strength of the absorption near the edge is uncertain. Where that absorption is strong, the index is uncertain too, even at long wavelengths. In a magnet one shift for all transitions is crude, and those within an ion's own shell, which colour many such crystals, are missing."]}, "run_times": {"this_property": ["HSE06 single point with band energies (42 atoms, 18 k-points, bands at 7 k-points, spin-polarised): 2.9 min on 16 vCPUs (AMD EPYC).", "r²SCAN+U single point with independent-particle optics (42 atoms, 90 k-points, 293 bands, k·p interpolation between the k-points, spin-polarised): 5.9 min on 16 vCPUs (AMD EPYC).", "r²SCAN+U single point with independent-particle optics (42 atoms, 90 k-points, 1 k-point for the optics, 78 empty bands, spin-polarised): 3.8 min on 16 vCPUs (AMD EPYC).", "Together these used 3.3 vCPU-hours."]}}